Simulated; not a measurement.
{"formula": "TaTe2", "space_group": "P-6m2", "property": "relaxed structure and formation energy", "method": {"name": "r²SCAN+rVV10", "program": "dft", "known_error": "On layered crystals in our tests, it missed measured formation enthalpies by 0.08 eV per atom and volumes by 1.9% on average. Its competing phases and elements may have used any of our builds. Put on one zero, their energies agreed within 0.13 meV per atom in nine of ten, but about one magnetic run in fifty ended in another state."}, "notes": ["A learned potential took the relaxation's first steps, and DFT finished it. No distortion of lower symmetry was looked for, except any that an order of spins or orbitals brings, so the crystal may be unstable against one.", "The values with spin–orbit coupling rest on a further run, with no atom moved and the spins started along c. All the others leave it out.", "The hull is built from a list of measured and predicted phases of these elements, in the same method. Most of those were relaxed by a learned potential and then loosely by DFT, which in a few left the potential's cell as it was.", "In our tests the cohesive energies of 22 transition metals missed by 0.4 eV per atom on average, and a compound carries its elements' errors in proportion.", "The states at the Fermi level are averaged over about 0.1 eV.", "A label such as Ta1 counts that element's sites, in the structure's order.", "The formation energy is relative to bcc Ta and trigonal Te.", "The magnetic orders were compared without spin–orbit coupling, which is strong on Ta, and can change which is lowest.", "r²SCAN+rVV10 can give a metal moments that are too large, or that the real one lacks, and can choose the wrong order."], "caution": "Some of these results are doubtful; see the notes after them.", "values": {"formation_energy_eV_per_atom": -0.404, "energy_above_hull_meV_per_atom": 24, "cohesive_energy_eV_per_atom": 4.85, "band_gap_eV": 0.0, "states_at_fermi_level_per_eV_per_atom": 0.47, "unenhanced_sommerfeld_coefficient_mJ_per_K2_per_mol_of_atoms": 1.11, "density_g_per_cm3": 8.75, "volume_Å3_per_atom": 27.59, "magnetic_order": "ferromagnetic", "kind_of_order_is_decided_in_this_method": false, "net_moment_μB_per_formula_unit": 0.74, "formation_energy_with_spin_orbit_eV_per_atom": -0.399, "band_gap_with_spin_orbit_eV": 0.0, "states_at_fermi_level_with_spin_orbit_per_eV_per_atom": 0.58, "dimensions_of_bonding": 2, "is_polar": false, "nearest_neighbours_Å": {"Ta–Te": 2.79}, "neighbours": {"Ta1, Ta2 and Ta3": "6 Te at 2.79 to 2.80 Å and 6 Ta at 3.69 Å [TaTe₆ trigonal prism]", "Te1, Te2, Te3 and Te4": "3 Ta at 2.79 to 2.80 Å"}, "lowest_mixture_of_other_formulas": [{"formula": "Ta2Te3", "space_group": "C2/m", "share_of_atoms": 0.556, "formation_energy_eV_per_atom": -0.417, "structure_is_from": "the Materials Project"}, {"formula": "TaTe3", "space_group": "P2_1/m", "share_of_atoms": 0.444, "formation_energy_eV_per_atom": -0.345, "structure_is_by_analogy": true}], "energy_above_that_mixture_meV_per_atom": -19}, "measured": ["Measured on TaTe2 (C2/m): band gap 0 eV (metallic, no gap).", "Measured on TaTe2 (monoclinic, C2/m): density 9.16 g/cm³.", "Measured on TaTe2 (phase not stated): density 9.4 g/cm³ (monoclinic).", "Measured on TaTe2 (C2/m): density 9.4 g/cm³.", "Measured on TaTe2 (C2/m): volume 26.32 Å³/atom (diffraction)."], "structure": {"cell": {"a": 3.692, "c": 28.048}, "sites": [["Ta", "1a", 0, 0, 0], ["Ta", "1d", "1/3", "2/3", 0.5], ["Ta", "2g", 0, 0, 0.2494], ["Te", "2g", 0, 0, 0.4352], ["Te", "2h", "1/3", "2/3", 0.0646], ["Te", "2i", "2/3", "1/3", 0.185], ["Te", "2i", "2/3", "1/3", 0.3143]], "relaxed_in": "r²SCAN+rVV10", "before_relaxation": {"source": "a calculated one from the Open Quantum Materials Database", "space_group": "P-6m2", "cell": {"a": 3.696, "c": 28.056}, "sites": [["Ta", "1a", 0, 0, 0], ["Ta", "1d", "1/3", "2/3", 0.5], ["Ta", "2g", 0, 0, 0.2496], ["Te", "2g", 0, 0, 0.4347], ["Te", "2h", "1/3", "2/3", 0.0653], ["Te", "2i", "2/3", "1/3", 0.1846], ["Te", "2i", "2/3", "1/3", 0.315]]}}, "notes_on_the_results": {"notes": ["Through its 6 Te, each Ta shares edges with 6 Ta.", "The strongest bonds, judged by their lengths, form layers, and the shortest contact between those is Te–Te at 3.99 Å.", "The crystal lies 24 meV per atom above another structure of this formula, one from the Materials Project in space group C2/m. That structure has a formation energy of −0.428 eV per atom and 26.8 Å³ per atom, and is listed with 27 atoms in its primitive cell. On its own mesh of k-points, that structure's gap is zero in r²SCAN+rVV10.", "The relaxed crystal is itself among the listed phases, one built by analogy with a form of TaSe₂.", "The magnetic order is undecided, since the lowest states are too close to rank with confidence.", "The Ta ions lie on a symmetry axis and, by a rough count from the net moment, may have their d level partly filled, and no run started from a Jahn–Teller distortion that alternates from ion to ion. So r²SCAN+rVV10 could have missed a gap that needs such a distortion, or an order of the orbitals or charges."]}, "run_times": {"relaxation_and_ground_state": ["The learned potential PET-MAD, first guess at the structure, which DFT may not use (12 atoms): 15 s on 4 vCPUs (AMD EPYC).", "r²SCAN+rVV10 single point, 2 runs (12 atoms): 12 s (242 k-points, light settings) and 25 s (36 k-points, spin-polarised) on 4 vCPUs (AMD EPYC).", "r²SCAN+rVV10 single point, 10 runs (spin-polarised, light settings): from 12 s (12 atoms, 242 k-points) to 76 s (24 atoms, 108 k-points) on 16 vCPUs (Intel Xeon), summing to 5.9 min.", "r²SCAN+rVV10 relaxation, 3 runs (12 atoms, spin-polarised): from 28 s (392 k-points, 4 steps) to 42 s (200 k-points, 7 steps) on 16 vCPUs, summing to 1.8 min.", "r²SCAN+rVV10 single point with band energies (12 atoms, 392 k-points, bands at 88 k-points, spin-polarised): 80 s on 16 vCPUs (Intel Xeon).", "r²SCAN+rVV10 single point with density of states (12 atoms, 64 k-points, 512-point k-mesh for the density of states, spin-polarised): 13 s on 16 vCPUs (AMD EPYC).", "r²SCAN+rVV10+SOC single point with density of states (12 atoms, 64 k-points, 512-point k-mesh for the density of states): 97 s on 16 vCPUs (Intel Xeon).", "Together these used 2.9 vCPU-hours."]}}